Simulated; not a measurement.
{"formula": "V3WSe8", "space_group": "Cm", "property": "infrared spectrum", "method": {"name": "r²SCAN+U+rVV10 (U = 1 eV on V and 3 eV on W), from the harmonic vibrations at Γ and the Born charges, with those charges from Berry phases, and with the electronic permittivity in PBEsol+U (U = 2.4 eV on V and 6.2 eV on W)", "program": "dft", "known_error": "In our tests of r²SCAN on 200 measured infrared and Raman lines of 41 crystals, half of the frequencies were within 1.6% and nine in ten within 7%, soft ones worst, but no intensity was compared with a measurement; none of those tests was on a magnet or was in r²SCAN+U+rVV10."}, "notes": ["By symmetry, the optical modes are 22A′ + 11A″, seen in both Raman and infrared spectra.", "Only a few kinds of bond are examined in naming a mode's motion, so it may also stretch others.", "The lines are at their harmonic, transverse frequencies. Stability away from Γ wasn't calculated. Intensities are areas, averaged over directions and for a mole of the formula as it's written. A relative one has the largest as 100. Brackets give the direction of the field that is absorbed. Only the main shares of the kinetic energy are given.", "The values leave out spin–orbit coupling.", "The remaining notes are on the crystal's structure and ground state.", "r²SCAN+rVV10 can choose the wrong magnetic order, or give one to a crystal that really has none."], "caution": "Some of these results are doubtful; see the notes after them.", "structure": {"cell": {"a": 12.991, "b": 3.32, "c": 11.542, "beta": 98.62}, "sites": [["V", "2a", 0, 0, 0], ["V", "2a", 0.0006, 0, 0.5057], ["V", "2a", 0.5, 0, 0.2512], ["W", "2a", 0.5004, 0, 0.7443], ["Se", "2a", 0.1225, 0, 0.3556], ["Se", "2a", 0.1263, 0, 0.8549], ["Se", "2a", 0.3736, 0, 0.5577], ["Se", "2a", 0.3769, 0, 0.0639], ["Se", "2a", 0.6234, 0, 0.1054], ["Se", "2a", 0.6279, 0, 0.601], ["Se", "2a", 0.8743, 0, 0.8119], ["Se", "2a", 0.878, 0, 0.3147]], "relaxed_in": "r²SCAN+rVV10", "starting_structure": "a guess, made by putting other elements into another crystal's structure, and relaxing or resizing it with learned potentials"}, "values": {"infrared_active_lines": 33, "strongest_line_cm-1": 277, "its_intensity_km_per_mol": 17.4, "total_intensity_km_per_mol": 69.9, "highest_polar_longitudinal_frequency_cm-1": 352, "lines": [{"frequency_cm-1": 56, "symmetry": "A′ (⊥ b)", "relative_intensity": 0, "raman_active": true, "kinetic_energy": "Se 62%, W 26%"}, {"frequency_cm-1": 65, "symmetry": "A″ (∥ b)", "relative_intensity": 17, "raman_active": true, "kinetic_energy": "Se 63%, W 27%"}, {"frequency_cm-1": 67, "symmetry": "A′ (⊥ b)", "relative_intensity": 0, "raman_active": true, "kinetic_energy": "Se 78%, V 22%"}, {"frequency_cm-1": 76, "symmetry": "A″ (∥ b)", "relative_intensity": 13, "raman_active": true, "kinetic_energy": "Se 79%, V 20%"}, {"frequency_cm-1": 102, "symmetry": "A″ (∥ b)", "relative_intensity": 11, "raman_active": true, "kinetic_energy": "Se 79%, V 15%"}, {"frequency_cm-1": 107, "symmetry": "A′ (⊥ b)", "relative_intensity": 19, "raman_active": true, "kinetic_energy": "Se 53%, W 37%"}, {"frequency_cm-1": 113, "symmetry": "A′ (⊥ b)", "relative_intensity": 4, "raman_active": true, "kinetic_energy": "Se 68%, V 22%"}, {"frequency_cm-1": 132, "symmetry": "A′ (⊥ b)", "relative_intensity": 9, "raman_active": true, "kinetic_energy": "Se 79%, V 21%"}, {"frequency_cm-1": 132, "symmetry": "A″ (∥ b)", "relative_intensity": 0, "raman_active": true, "kinetic_energy": "Se 100%"}, {"frequency_cm-1": 136, "symmetry": "A′ (⊥ b)", "relative_intensity": 0, "raman_active": true, "kinetic_energy": "Se 99%"}, {"frequency_cm-1": 142, "symmetry": "A″ (∥ b)", "relative_intensity": 0, "raman_active": true, "kinetic_energy": "Se 100%"}, {"frequency_cm-1": 151, "symmetry": "A″ (∥ b)", "relative_intensity": 0, "raman_active": true, "kinetic_energy": "Se 100%"}, {"frequency_cm-1": 160, "symmetry": "A′ (⊥ b)", "relative_intensity": 39, "raman_active": true, "kinetic_energy": "Se 76%, V 16%"}, {"frequency_cm-1": 162, "symmetry": "A′ (⊥ b)", "relative_intensity": 0, "raman_active": true, "kinetic_energy": "Se 100%"}, {"frequency_cm-1": 169, "symmetry": "A′ (⊥ b)", "relative_intensity": 0, "raman_active": true, "kinetic_energy": "Se 98%"}, {"frequency_cm-1": 171, "symmetry": "A″ (∥ b)", "relative_intensity": 0, "raman_active": true, "kinetic_energy": "Se 100%", "motion": "stretches W–Se"}, {"frequency_cm-1": 187, "symmetry": "A′ (⊥ b)", "relative_intensity": 12, "raman_active": true, "kinetic_energy": "Se 93%"}, {"frequency_cm-1": 188, "symmetry": "A′ (⊥ b)", "relative_intensity": 6, "raman_active": true, "kinetic_energy": "Se 92%"}, {"frequency_cm-1": 199, "symmetry": "A′ (⊥ b)", "relative_intensity": 2, "raman_active": true, "kinetic_energy": "Se 99%", "motion": "stretches W–Se"}, {"frequency_cm-1": 207, "symmetry": "A′ (⊥ b)", "relative_intensity": 8, "raman_active": true, "kinetic_energy": "Se 94%"}, {"frequency_cm-1": 221, "symmetry": "A″ (∥ b)", "relative_intensity": 32, "raman_active": true, "kinetic_energy": "Se 52%, W 47%", "motion": "stretches W–Se"}, {"frequency_cm-1": 241, "symmetry": "A′ (⊥ b)", "relative_intensity": 9, "raman_active": true, "kinetic_energy": "Se 99%", "motion": "stretches W–Se"}, {"frequency_cm-1": 253, "symmetry": "A′ (⊥ b)", "relative_intensity": 1, "raman_active": true, "kinetic_energy": "Se 52%, W 33%", "motion": "stretches W–Se"}, {"frequency_cm-1": 256, "symmetry": "A′ (⊥ b)", "relative_intensity": 0, "raman_active": true, "kinetic_energy": "Se 64%, W 29%", "motion": "stretches W–Se"}, {"frequency_cm-1": 275, "symmetry": "A″ (∥ b)", "relative_intensity": 10, "raman_active": true, "kinetic_energy": "V 79%, Se 21%", "motion": "stretches V–Se"}, {"frequency_cm-1": 277, "symmetry": "A′ (⊥ b)", "relative_intensity": 100, "raman_active": true, "kinetic_energy": "V 67%, Se 32%", "motion": "stretches V–Se"}, {"frequency_cm-1": 280, "symmetry": "A″ (∥ b)", "relative_intensity": 0, "raman_active": true, "kinetic_energy": "V 80%, Se 20%", "motion": "stretches V–Se"}, {"frequency_cm-1": 290, "symmetry": "A′ (⊥ b)", "relative_intensity": 10, "raman_active": true, "kinetic_energy": "V 60%, Se 31%", "motion": "stretches V–Se"}, {"frequency_cm-1": 291, "symmetry": "A′ (⊥ b)", "relative_intensity": 86, "raman_active": true, "kinetic_energy": "V 68%, Se 31%", "motion": "stretches V–Se"}, {"frequency_cm-1": 297, "symmetry": "A″ (∥ b)", "relative_intensity": 4, "raman_active": true, "kinetic_energy": "V 79%, Se 21%", "motion": "stretches V–Se"}, {"frequency_cm-1": 313, "symmetry": "A′ (⊥ b)", "relative_intensity": 8, "raman_active": true, "kinetic_energy": "V 78%, Se 22%", "motion": "stretches V–Se"}, {"frequency_cm-1": 322, "symmetry": "A′ (⊥ b)", "relative_intensity": 0, "raman_active": true, "kinetic_energy": "V 77%, Se 23%", "motion": "stretches V–Se"}, {"frequency_cm-1": 352, "symmetry": "A′ (⊥ b)", "relative_intensity": 0, "raman_active": true, "kinetic_energy": "V 73%, Se 25%", "motion": "stretches V–Se"}]}, "ground_state": {"method": "r²SCAN+rVV10", "program": "dft", "energy_above_hull_meV_per_atom": 21, "magnetic_order": "antiferromagnetic"}, "notes_on_the_results": {"notes": ["In r²SCAN+rVV10 the gap is under 0.3 eV, so the crystal was relaxed again in r²SCAN+U+rVV10, with a U of 1 eV on V and 3 eV on W. These results are for that crystal, and the structure that is given is the one from which it began. The new cell is 1.5% larger, and its gap on the k-mesh is 0.49 eV. HSE06 gave no electronic permittivity. The response to a field didn't converge with the k-points of our usual mesh, and no finer one was run. So PBEsol stood in for HSE06, with a U of 2.4 eV on V and 6.2 eV on W. In our tests PBEsol+U's value was 8 to 34% above HSE06's in seven magnets, and 81% in one with a narrow gap, so it doesn't compare well with another crystal's in HSE06.", "The second strongest line, at 291 cm⁻¹, is 86% as strong as the strongest, so a small error could make them change places.", "The Born charges, as means over directions and each element's atoms, are −0.26 for V, 0.33 for W and 0.06 for Se. A line's dipole needn't follow from the mean Born charges, since their principal values run from −1.41 to 0.23 for V, from −0.14 to 1.02 for W and from −0.31 to 0.66 for Se.", "The remaining notes are on the crystal's structure and ground state.", "Calculated moments can open a gap as narrow as this crystal's in one that is really a metal, as r²SCAN's do in TaSe₂, though a real gap may also be wider."]}, "run_times": {"this_property": ["r²SCAN+U+rVV10 single point, 4 runs (24 atoms, spin-polarised): from 12 s (20 k-points, light settings) to 50 s (160 k-points) on 16 vCPUs, summing to 1.9 min.", "r²SCAN+U+rVV10 relaxation, 2 runs (24 atoms, spin-polarised): 63 s (40 k-points, 7 steps) and 2.1 min (96 k-points, 2 steps) on 16 vCPUs (Intel Xeon).", "r²SCAN+U+rVV10 search for the lowest filling of the orbitals (24 atoms, 10 k-points, spin-polarised, light settings): 7.5 min on 4 vCPUs (Intel Xeon).", "r²SCAN+U+rVV10 single point with band energies, 3 runs (24 atoms, 96 k-points, spin-polarised): from 83 s (bands at 15 k-points) to 4.0 min (bands at 68 k-points) on 16 vCPUs (Intel Xeon), summing to 9.5 min.", "r²SCAN+U+rVV10 finite-difference Γ-point phonons with their ground state (24 atoms, 96 k-points, spin-polarised): 1.8 h on 16 vCPUs (Intel Xeon).", "r²SCAN+U+rVV10 single point with Berry-phase polarisation, 25 runs (24 atoms, 363 k-points, spin-polarised): 2.9 to 15 min each on 16 vCPUs, summing to 2.7 h.", "r²SCAN+U+rVV10 single point with Berry-phase polarisation, 24 runs (24 atoms, 363 k-points, spin-polarised): 2.8 to 12 min each on 32 vCPUs, summing to 2.5 h.", "HSE06 single point (24 atoms, 20 k-points, spin-polarised): 24 min on 16 vCPUs (AMD EPYC).", "HSE06 DFPT permittivity and Born charges with their ground state (24 atoms, 20 k-points, spin-polarised): 6.7 h on 32 vCPUs (Intel Xeon).", "PBEsol+U single point, 7 runs (24 atoms, spin-polarised): from 10 s to 91 s (both of those: 40 k-points) on 16 vCPUs, summing to 4.8 min.", "PBEsol+U single point, 6 runs (24 atoms, 20 k-points, spin-polarised, light settings): 42 to 75 s each on 4 vCPUs (Intel Xeon), summing to 5.9 min.", "PBEsol+U search for the lowest filling of the orbitals (24 atoms, 10 k-points, spin-polarised, light settings): 2.4 min on 16 vCPUs (Intel Xeon).", "PBEsol+U search for the lowest filling of the orbitals (24 atoms, 10 k-points, spin-polarised, light settings): 83 s on 4 vCPUs (Intel Xeon).", "PBEsol+U single point with band energies, 4 runs (24 atoms, 96 k-points, spin-polarised): from 86 s (bands at 15 k-points) to 2.4 min (bands at 60 k-points) on 16 vCPUs (Intel Xeon), summing to 8.1 min.", "PBEsol+U DFPT permittivity and Born charges with their ground state (24 atoms, 96 k-points, further k-points of its own for the field's response, spin-polarised): 17 min on 16 vCPUs (Intel Xeon).", "Together these used 387 vCPU-hours."]}}